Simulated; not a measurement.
{"formula": "Y2ZnSe4", "space_group": "Fd-3m", "property": "orbital make-up of the electronic states", "method": {"name": "r²SCAN+rVV10, with Löwdin's projections of the states", "program": "our DFT code", "known_error": "In our tests on 61 crystals, our DFT code and VASP agreed within 0.05 eV on a centre and 1 point on a share nine times in ten, but another choice of orbitals often changes a share by 10 to 60% of itself, and typically moves a centre by 0.1 eV, or by 0.3 for an early metal's d and 0.7 for a metal's p."}, "notes": ["Our DFT code projects the states on free atoms' orbitals, made orthogonal by Löwdin's method, and our own script averages over energy, so counts and shares are approximate.", "A shell's centre is the mean energy of the middle 80% of its filled states, over all its element's atoms, and its marks are the means around their 10% and 90% points. Its count includes its share of the bonds, so a formally empty shell has one too.", "In our tests against measurement (in arXiv:1505.05245 and arXiv:2007.11150), r²SCAN put the d states of Zn and Cd 1.6 to 3.2 eV too high.", "Energies are from the valence-band top, and states are counted down to −17 eV. A shell may have gaps between its marks, so its centre is a mean and needn't be a level. Weight in a distant band can pull a mark far out, and the centre too.", "The shares of the highest filled and the lowest empty state are means over any states that are degenerate with them. Those within 0.3 eV can differ, since a flatter band nearby can outweigh that state.", "The rest of the states lies in shells that aren't named, such as most elements' outer s, or in no orbital, as between the atoms. Most metals' empty p shells aren't projected on, so their neighbours' counts and shares take in part of that weight.", "The d shell of Y is wide enough to take in part of the neighbours' states, so its weight in the filled states can be too high.", "These states are calculated without spin–orbit coupling, which would split Se 4p.", "The remaining notes are on the crystal's structure and ground state.", "A real form can lie above another if it is made at high pressure or temperature. DFT can also misrank two forms, as r²SCAN puts rutile above anatase, and hcp Co above bcc."], "caution": "The crystal's structure or ground state is in some doubt; see the notes after the results.", "values": {"filled_shells": {"Y 4d": {"electrons_per_atom": 1.8, "centre_eV": null, "lower_mark_eV": null, "upper_mark_eV": -1.2}, "Zn 3d": {"electrons_per_atom": 10.0, "centre_eV": -6.5, "lower_mark_eV": -6.6, "upper_mark_eV": -6.4}, "Se 4p": {"electrons_per_atom": 4.8, "centre_eV": -1.94, "lower_mark_eV": -3.7, "upper_mark_eV": -0.7}}, "shares_within_0.3_eV_of_the_valence_band_top_percent": {"Se 4p": 93, "Y 4d": 4, "Zn 3d": 1, "the rest": 2}, "shares_within_0.3_eV_of_the_conduction_band_bottom_percent": {"Y 4d": 61, "Se 4p": 7, "the rest": 32}, "shares_of_the_highest_filled_state_percent": {"Se 4p": 97, "Zn 3d": 1, "the rest": 1}, "shares_of_the_lowest_empty_state_percent": {"Y 4d": 63, "the rest": 37}}, "structure": {"origin_choice": 2, "cell": {"a": 11.412}, "sites": [["Y", "16c", 0, 0, 0], ["Zn", "8b", 0.375, 0.375, 0.375], ["Se", "32e", 0.2492, 0.2492, 0.2492]], "relaxed_in": "r²SCAN+rVV10", "starting_structure": "a calculated one from the Materials Project"}, "ground_state": {"method": "r²SCAN+rVV10", "program": "our DFT code", "energy_above_hull_meV_per_atom": 47, "magnetic_order": "none"}, "notes_on_the_results": {"notes": ["Part of Y 4d lies far down, among the s bands, which pull its lower mark down to −11.2 eV, and can pull its centre too, which comes out at −2.96 eV, so neither is given as a value.", "The remaining notes are on the crystal's structure and ground state.", "Another structure of this formula, one built by analogy with a form of Y₂ZnS₄, in space group Pnma, lies 24 meV per atom below the crystal.", "At its size, the gap in r²SCAN+rVV10 is typically 20 to 40% too narrow, by our tests, and can be under half the real one."]}, "run_times": {"this_property": ["Our DFT code, r²SCAN+rVV10 single point with density of states (14 atoms, 5×5×5 k-mesh, 9×9×9 k-mesh for the density of states): 16 s on 16 vCPUs (AMD EPYC)."]}}